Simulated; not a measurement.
{"formula": "Ba3WO6", "space_group": "P2_1/c", "property": "effective masses", "method": {"name": "r²SCAN without spin–orbit coupling or phonons, as the bare bands' conductivity masses, averaged over each edge's carriers at 300 K", "program": "The DFT code and BoltzTraP2 26.3.1", "known_error": "We have no test on bands as narrow as its holes', whose masses depend strongly on the functional, and whose real carriers often hop as small polarons, while in our tests the electrons' masses of 12 semiconductors were 8% off HSE06's."}, "notes": ["A carrier's mass is the harmonic mean over directions.", "The distance to the next band is the least at one k-point, among the states within 0.1 eV of the edge.", "Spin–orbit coupling on its heavy atoms can change the masses markedly.", "Coordinates of k are in the reciprocal axes of the conventional cell.", "The remaining notes are on the crystal's structure and ground state.", "In a wide-gap oxide of Ti, V, Nb, Ta, Mo or W, the gap in r²SCAN is typically 0 to 15% below the measured edge of absorption, by our tests."], "values": {"electron_mass_mₑ": 0.83, "electron_masses_by_direction_mₑ": {"along b": 0.65, "at 16° from a": 0.71, "at 16° from the normal to the ab plane": 1.4}, "electron_density_of_states_mass_mₑ": 0.9, "effective_density_of_conduction_states_at_300_K_per_cm3": 2.1e+19, "conduction_bottom_at": "Γ", "distance_to_the_next_conduction_band_eV": 0.0, "hole_mass_mₑ": 5.2, "hole_masses_by_direction_mₑ": {"along b": 3.8, "at 14° from the normal to the ab plane": 5.1, "at 14° from a": 8.6}, "hole_density_of_states_mass_mₑ": 10, "effective_density_of_valence_states_at_300_K_per_cm3": 8.3e+20, "valence_top_at": "zone-boundary point k = (0, 0.5, 0.5)", "distance_to_the_next_valence_band_eV": 0.0}, "structure": {"cell": {"a": 6.153, "b": 6.293, "c": 10.643, "beta": 124.6}, "sites": [["Ba", "2a", 0, 0, 0], ["Ba", "4e", 0.2588, 0.0385, 0.7479], ["W", "2d", 0.5, 0, 0.5], ["O", "4e", 0.2006, 0.0383, 0.2911], ["O", "4e", 0.2904, 0.6759, 0.0413], ["O", "4e", 0.3897, 0.2515, 0.0584]], "relaxed_in": "r²SCAN", "starting_structure": "a calculated one from the Alexandria database"}, "ground_state": {"method": "r²SCAN", "program": "dft", "energy_above_hull_meV_per_atom": 27, "magnetic_order": "none"}, "notes_on_the_results": {"notes": ["Two bands meet at the valence top.", "The remaining notes are on the crystal's structure and ground state.", "The crystal lies 27 meV per atom above another structure of this formula, one built by analogy with a form of Sr₃WO₆, in space group P1."]}, "run_times": {"this_property": ["r²SCAN single point with band energies, 6 runs (20 atoms, 36 k-points): from 10 s (bands at 36 k-points) to 28 s (bands at 257 k-points) on 16 vCPUs (AMD EPYC), summing to 2.0 min.", "r²SCAN single point with band energies (20 atoms, 36 k-points, bands at 1 k-point): 12 s on 4 vCPUs (AMD EPYC).", "BoltzTraP2, band interpolation and Boltzmann transport (20 atoms, 10 bands, 588 irreducible k-points): 18 s on 4 vCPUs (AMD EPYC).", "Together these used 34 vCPU-minutes."]}}